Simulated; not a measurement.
{"formula": "TlCd2PaO6", "space_group": "R3", "property": "relaxed structure and formation energy", "method": {"name": "r²SCAN", "program": "dft", "known_error": "On compounds of Pa to Cm in our tests, with or without rVV10, it missed over 50 measured formation enthalpies by 0.07 to 0.08 eV per atom and 147 volumes by 2.2% on average. Its competing phases and elements may have used any of our builds. Put on one zero, their energies agreed within 0.13 meV per atom in nine of ten, but about one magnetic run in fifty ended in another state."}, "notes": ["A learned potential took the relaxation's first steps, and DFT finished it. No distortion of lower symmetry was looked for, except any that an order of spins or orbitals brings, so the crystal may be unstable against one.", "The values with spin–orbit coupling rest on a further run, with no atom moved. All the others leave it out. With Pa to Cm we haven't tested the coupling's effect on the formation energy against measurement, and it can differ much between functionals and between programs.", "The hull is built from a list of measured and predicted phases of these elements, in the same method. Most of those were relaxed by a learned potential and then loosely by DFT, which in a few left the potential's cell as it was.", "In our tests the cohesive energies of Th to Cm missed by up to 1 eV per atom.", "Without spin–orbit coupling, which lowers free atoms of Tl, Pb, Bi and Po, the cohesive energy is too high.", "A label such as Cd1 counts that element's sites, in the structure's order.", "Our list of phases has no other structure of this formula, so none was compared.", "Few compounds of Pa have been made, so a missing competing phase is likelier than usual.", "Protactinium has no stable isotope, so this crystal is radioactive.", "Where empty 5f levels set the gap, that in r²SCAN can be far narrower than a hybrid functional's, and we haven't tested it against measurement.", "With spin–orbit coupling a gap in r²SCAN is usually too narrow, so it needn't be nearer the real one than the gap without."], "values": {"formation_energy_eV_per_atom": -2.013, "energy_above_hull_meV_per_atom": 58, "cohesive_energy_eV_per_atom": 4.78, "band_gap_eV": 2.02, "gap_is_direct": false, "least_direct_gap_eV": 2.38, "density_g_per_cm3": 8.7, "volume_Å3_per_atom": 14.43, "magnetic_order": "none", "formation_energy_with_spin_orbit_eV_per_atom": -2.013, "band_gap_with_spin_orbit_eV": 1.9, "least_direct_gap_with_spin_orbit_eV": 2.37, "dimensions_of_bonding": 3, "is_polar": true, "nearest_neighbours_Å": {"Pa–O": 2.17, "Cd–O": 2.23, "Tl–O": 2.23}, "neighbours": {"Tl": "6 O (3 at 2.23 and 3 at 2.32 Å) [TlO₆ octahedron, angles 82 to 100°]", "Cd1": "6 O (3 at 2.23 and 3 at 2.50 Å) [CdO₆ octahedron, uneven bonds, angles 75 to 110°]", "Cd2": "6 O (3 at 2.23 and 3 at 2.50 Å) [CdO₆ octahedron, uneven bonds, angles 71 to 110°]", "Pa": "6 O (3 at 2.17 and 3 at 2.21 Å) [PaO₆ octahedron, angles 82 to 99°]", "O1": "1 Pa at 2.17 Å, 2 Cd at 2.23 and 2.50 Å and 1 Tl at 2.32 Å", "O2": "1 Pa at 2.21 Å, 1 Tl at 2.23 Å and 2 Cd at 2.23 and 2.50 Å"}, "shortest_distances_of_other_pairs_Å": {"Cd–Pa": 3.28, "Tl–Cd": 3.3}, "lowest_mixture_of_other_formulas": [{"formula": "CdPa2O6", "space_group": "Immm", "share_of_atoms": 0.45, "formation_energy_eV_per_atom": -3.33, "structure_is_by_analogy": true}, {"formula": "CdO", "space_group": "Fm-3m", "share_of_atoms": 0.3, "formation_energy_eV_per_atom": -1.257, "structure_is_from": "the Materials Project"}, {"formula": "Tl2O3", "space_group": "Ia-3", "share_of_atoms": 0.25, "formation_energy_eV_per_atom": -0.783, "structure_is_from": "the Materials Project"}], "energy_above_that_mixture_meV_per_atom": 58}, "structure": {"cell": {"a": 5.743, "c": 15.159}, "sites": [["Tl", "3a", 0, 0, 0], ["Cd", "3a", 0, 0, 0.2177], ["Cd", "3a", 0, 0, 0.7199], ["Pa", "3a", 0, 0, 0.5033], ["O", "9b", 0.0159, 0.6411, 0.7673], ["O", "9b", 0.0186, 0.3013, 0.5978]], "relaxed_in": "r²SCAN", "before_relaxation": {"source": "a calculated one from the Alexandria database", "space_group": "R3", "cell": {"a": 5.805, "c": 15.384}, "sites": [["Tl", "3a", 0, 0, 0], ["Cd", "3a", 0, 0, 0.2177], ["Cd", "3a", 0, 0, 0.7197], ["Pa", "3a", 0, 0, 0.5034], ["O", "9b", 0.0113, 0.6369, 0.7662], ["O", "9b", 0.0209, 0.3022, 0.5959]]}}, "notes_on_the_results": {"notes": ["Through its 6 O, Tl shares a face with 1 Cd, edges with 3 Cd, and corners with 3 Cd and 6 Pa. Through its 6 O, Cd1 shares a face with 1 Tl, edges with 3 Pa, and corners with 3 Tl and 6 Cd (Cd–O–Cd 123 to 124°). Through its 6 O, Cd2 shares a face with 1 Pa, edges with 3 Tl, and corners with 6 Cd (Cd–O–Cd 123 to 124°) and 3 Pa. Through its 6 O, Pa shares a face with 1 Cd, edges with 3 Cd, and corners with 6 Tl and 3 Cd.", "The formation energy is relative to hcp Tl, hcp Cd, tetragonal Pa and O₂ molecules.", "No moments survive from a start with parallel spins.", "The band gap is indirect, from the zone-boundary point k = (0.5, 0, 0.5) to Γ. The least direct gap lies at Γ. Here k is in the reciprocal axes of the conventional cell."]}, "run_times": {"relaxation_and_ground_state": ["The learned potential PET-MAD, first guess at the structure, which DFT may not use (10 atoms): 14 s on 4 vCPUs (Intel Xeon).", "r²SCAN single point, 3 runs (10 atoms): from 6 s (50 k-points) to 26 s (320 k-points) on 4 vCPUs (Intel Xeon), summing to 51 s.", "r²SCAN relaxation (10 atoms, 4×4×4 k-mesh, 5 steps): 20 s on 4 vCPUs (Intel Xeon).", "r²SCAN single point with band energies, 3 runs (10 atoms, 4×4×4 k-mesh): from 11 s (bands at 25 k-points) to 13 s (bands at 15 k-points) on 4 vCPUs (Intel Xeon), summing to 37 s.", "r²SCAN+SOC single point with band energies (10 atoms, 50 k-points, bands at 10 k-points): 27 s on 4 vCPUs (Intel Xeon).", "r²SCAN+SOC single point with band energies (10 atoms, 50 k-points, with a search for the band edges over many further k-points): 12 s on 16 vCPUs (Intel Xeon).", "Together these used 13 vCPU-minutes."]}}